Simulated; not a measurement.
{"material": "amorphous Si₆₀Al₂₇B₁₃ oxide", "family": "silicate glasses and oxynitrides", "design": {"base": "Si", "second": "B", "second_percent": 13, "third": "Al", "third_percent": 27, "fourth": null, "fourth_percent": 0, "nitrogen": 0}, "nominal_atomic_percent": {"Al": 9.64, "B": 4.64, "O": 64.29, "Si": 21.43}, "method": "One cell of this glass, which learned potentials quenched from the melt and DFT then relaxed. One cell's values scatter about the glass's. Springs kept the hot anions from pairing. So fast a quench leaves more disorder than a real glass has, and the composition may really crystallise or unmix. VASP then calculated the cells in r²SCAN+rVV10 at one k-point, without spin. A learned potential proposes how the ions follow a strain or a field, and directions in which it slides are pinned. That can leave one cell's modulus a fifth too high. The moduli are Voigt's averages, an upper bound. Neighbours are counted within 1.32 times the cation's usual distance to its three nearest anions, and their means are over the cations. The mean bond length averages each kind of bond's median. The formation energy is from the elements' crystals and molecules, with no correction. The electrons' responses are plain r²SCAN's. The spectrum is of independent electrons on a finer mesh, with the empty bands raised by HSE06's shift. Tauc's line is fitted where α is 30,000 to 200,000 per cm, and no gap is given where it ends well below the cells' lowest transitions. The index is at 633 nm, from ε∞ in a finite field, with that spectrum's dispersion.", "check_against_measurements": {"summary": "Against measurements on dense films and bulk glasses of oxides and oxynitrides, this method's mean error, and its root-mean-square error in a change, were: density 1% low and 5% (45 cases); Young's modulus 18% low and 21% (29 cases); index 1% high and 3% (34 cases); dielectric constant κ 3% low and 37% (76 cases); Tauc gap 13% low and 23% (31 cases, and 1 with no value). Over amorphous materials of all sorts, they were 1% high and 2% for 50 bond lengths, and 1% high and 13% for 53 coordination numbers. No formation energy or thermal conductivity was compared.", "properties": {"density": {"bar": "met", "least_change_taken_as_resolved": "12%"}, "Young's modulus": {"bar": "missed, with an error in a change of 21% (23% among films), against a bar of 11% and 64% for predicting no change", "least_change_taken_as_resolved": "26%"}, "refractive index": {"bar": "missed, with an error in a change of 4.1% among films, against a bar of 3.5% and 19% for predicting no change", "least_change_taken_as_resolved": "7%"}, "dielectric constant κ": {"bar": "missed, with an error in a change of 37% (45% among films), against a bar of 15% and 90% for predicting no change", "least_change_taken_as_resolved": "57%"}, "Tauc gap": {"bar": "missed, with an error in a change of 23%, against a bar of 9% and 39% for predicting no change", "least_change_taken_as_resolved": "26%"}, "mean bond length": {"bar": "missed, with an error in a change of 2.7% among films, against a bar of 2% and 22% for predicting no change", "least_change_taken_as_resolved": "4%"}, "mean coordination number": {"bar": "missed, with an error in a change of 13% (15% among films), against a bar of 10% and 69% for predicting no change", "least_change_taken_as_resolved": "17%"}}}, "atoms_in_the_cell": {"Al": 10, "B": 4, "O": 63, "Si": 21}, "density_g_per_cm3": 2.223, "youngs_modulus_gpa": 66.851, "mean_coordination": 3.914, "mean_bond_length_angstrom": 1.638, "formation_energy_ev_per_atom": -2.938, "static_dielectric_constant": 4.236, "refractive_index": 1.48, "tauc_gap_ev": 7.055, "bulk_modulus_gpa": 43.534, "shear_modulus_gpa": 26.868, "electronic_dielectric_constant": 2.167, "hse06_gap_between_levels_at_gamma_ev": 6.296, "failures": [], "structure_from_the_learned_potential": {"cubic_cell_side_angstrom": 11.224, "positions_angstrom": {"Al": [[6.899, 10.403, 7.727], [6.214, 1.954, 4.913], [6.877, 9.751, 1.587], [7.552, 3.161, 7.122], [10.635, 7.889, 7.899], [8.751, 1.38, 0.508], [5.117, 4.656, 0.744], [5.174, 8.746, 3.78], [1.301, 7.412, 9.754], [7.96, 7.356, 8.261]], "B": [[6.17, 7.957, 10.501], [6.79, 1.386, 1.554], [5.879, 6.27, 2.192], [0.232, 0.882, 5.178]], "O": [[7.403, 7.206, 10.169], [7.81, 8.946, 2.839], [5.127, 3.112, 4.231], [8.761, 1.754, 7.379], [6.027, 2.239, 6.656], [1.063, 8.484, 4.737], [4.735, 5.074, 8.957], [5.382, 10.066, 2.546], [0.827, 0.643, 3.988], [0.722, 10.696, 10.646], [0.514, 2.059, 10.573], [8.818, 5.815, 8.278], [10.004, 7.718, 3.819], [9.142, 8.574, 8.232], [6.575, 8.654, 7.932], [5.711, 3.542, 10.894], [0.676, 8.919, 8.784], [5.323, 5.01, 2.535], [2.68, 6.845, 8.939], [7.0, 3.762, 8.621], [5.564, 0.424, 4.52], [3.142, 4.957, 4.06], [1.72, 0.101, 8.222], [7.805, 4.335, 5.852], [10.216, 0.706, 1.064], [4.732, 2.368, 8.861], [7.635, 2.412, 1.408], [6.546, 5.944, 0.944], [5.328, 11.156, 7.729], [7.393, 0.163, 1.104], [1.682, 9.809, 2.556], [7.145, 6.762, 6.614], [1.538, 4.93, 1.936], [10.669, 4.01, 9.138], [5.038, 7.545, 9.901], [7.825, 6.39, 3.996], [1.623, 4.403, 10.531], [1.43, 6.91, 0.158], [10.386, 0.032, 8.572], [9.134, 5.391, 10.825], [11.024, 6.621, 9.182], [10.177, 0.451, 5.366], [2.367, 7.208, 2.846], [3.663, 5.464, 0.497], [5.579, 5.577, 5.029], [10.787, 7.172, 6.362], [1.639, 2.789, 8.354], [4.586, 7.125, 7.287], [3.413, 1.534, 6.816], [7.771, 11.063, 9.051], [3.561, 9.045, 4.223], [1.546, 0.962, 1.45], [5.904, 8.615, 5.32], [5.574, 7.414, 2.692], [8.769, 6.997, 1.551], [6.332, 8.885, 0.199], [3.324, 0.567, 3.185], [5.523, 1.405, 2.037], [0.868, 1.562, 6.172], [7.956, 1.822, 4.916], [8.996, 1.821, 10.086], [0.65, 5.892, 4.303], [7.878, 10.735, 6.319]], "Si": [[1.905, 5.72, 3.298], [4.883, 0.331, 3.096], [2.177, 8.649, 3.578], [8.703, 0.787, 5.887], [0.831, 3.319, 9.65], [1.817, 0.18, 2.817], [8.056, 6.373, 0.264], [4.704, 4.609, 4.077], [8.986, 0.834, 8.845], [7.189, 5.696, 5.336], [0.408, 0.798, 0.336], [1.907, 1.504, 7.399], [4.233, 6.606, 8.803], [2.053, 5.459, 0.468], [0.553, 10.571, 9.046], [11.199, 7.291, 4.841], [5.557, 3.69, 9.303], [5.866, 7.859, 6.684], [8.591, 7.565, 3.095], [9.9, 5.398, 9.352], [4.858, 1.432, 7.548]]}}, "structure_relaxed_by_dft": {"cubic_cell_side_angstrom": 11.259, "positions_angstrom": {"Al": [[6.928, 10.434, 7.738], [6.203, 1.959, 4.937], [6.911, 9.782, 1.595], [7.565, 3.168, 7.147], [10.669, 7.911, 7.928], [8.764, 1.361, 0.484], [5.132, 4.685, 0.744], [5.198, 8.767, 3.792], [1.304, 7.427, 9.779], [7.984, 7.378, 8.294]], "B": [[6.191, 7.983, 10.542], [6.826, 1.391, 1.562], [5.9, 6.293, 2.196], [0.239, 0.89, 5.191]], "O": [[7.429, 7.237, 10.201], [7.853, 8.979, 2.843], [5.147, 3.137, 4.249], [8.776, 1.753, 7.389], [6.033, 2.256, 6.681], [1.08, 8.51, 4.737], [4.765, 5.092, 8.988], [5.436, 10.098, 2.578], [0.86, 0.64, 4.015], [0.708, 10.746, 10.674], [0.505, 2.078, 10.621], [8.841, 5.834, 8.307], [10.048, 7.731, 3.823], [9.174, 8.588, 8.268], [6.602, 8.687, 7.951], [5.714, 3.553, 10.939], [0.67, 8.945, 8.824], [5.338, 5.033, 2.54], [2.698, 6.867, 8.982], [7.022, 3.755, 8.656], [5.535, 0.434, 4.56], [3.162, 4.991, 4.062], [1.724, 0.1, 8.261], [7.818, 4.35, 5.884], [10.228, 0.697, 1.05], [4.751, 2.373, 8.897], [7.671, 2.417, 1.391], [6.559, 5.962, 0.936], [5.364, 11.202, 7.75], [7.422, 0.157, 1.099], [1.687, 9.838, 2.558], [7.159, 6.779, 6.649], [1.548, 4.949, 1.94], [10.703, 4.03, 9.181], [5.061, 7.562, 9.94], [7.855, 6.433, 4.038], [1.631, 4.418, 10.564], [1.427, 6.928, 0.151], [10.422, 0.03, 8.58], [9.169, 5.432, 10.857], [11.066, 6.637, 9.199], [10.199, 0.496, 5.354], [2.378, 7.233, 2.848], [3.673, 5.488, 0.501], [5.604, 5.603, 5.036], [10.832, 7.224, 6.378], [1.631, 2.788, 8.391], [4.611, 7.147, 7.324], [3.421, 1.538, 6.86], [7.805, 11.086, 9.062], [3.582, 9.075, 4.216], [1.525, 0.965, 1.459], [5.918, 8.633, 5.339], [5.611, 7.436, 2.709], [8.769, 7.002, 1.572], [6.358, 8.902, 0.217], [3.343, 0.552, 3.143], [5.571, 1.404, 2.077], [0.87, 1.542, 6.21], [7.944, 1.821, 4.929], [9.019, 1.816, 10.1], [0.662, 5.919, 4.318], [7.914, 10.766, 6.331]], "Si": [[1.913, 5.745, 3.304], [4.904, 0.321, 3.111], [2.192, 8.678, 3.577], [8.722, 0.795, 5.889], [0.829, 3.332, 9.69], [1.82, 0.175, 2.819], [8.076, 6.399, 0.263], [4.724, 4.635, 4.085], [9.017, 0.829, 8.856], [7.214, 5.719, 5.364], [0.392, 0.807, 0.338], [1.91, 1.503, 7.435], [4.254, 6.626, 8.84], [2.06, 5.478, 0.467], [0.549, 10.602, 9.075], [11.245, 7.322, 4.852], [5.577, 3.7, 9.343], [5.886, 7.885, 6.709], [8.623, 7.59, 3.115], [9.931, 5.42, 9.379], [4.873, 1.44, 7.58]]}}, "run_times": ["melt and quench on the learned potential PET-MAD-S 1.6, 6 runs (98 atoms): 4,303 to 10,274 s each on 4 vCPUs (AMD EPYC, Intel Xeon).", "r²SCAN+rVV10 relaxation in VASP, 6 runs (98 atoms): 198 to 722 s each on 16 vCPUs (AMD EPYC, Intel Xeon).", "r²SCAN response to a field in VASP, 3 runs (98 atoms): 831 to 1,551 s each on 16 vCPUs (AMD EPYC, Intel Xeon).", "r²SCAN+rVV10 force constants in VASP, 3 runs (98 atoms): 342 to 700 s each on 16 vCPUs (AMD EPYC, Intel Xeon).", "r²SCAN+rVV10 elastic constants in VASP, 5 runs (98 atoms): 583 to 1,071 s each on 16 vCPUs (AMD EPYC, Intel Xeon).", "HSE06 levels in VASP, 3 runs (98 atoms): 135 to 148 s each on 16 vCPUs (AMD EPYC).", "r²SCAN optical spectrum in VASP, 3 runs (98 atoms): 440 to 607 s each on 16 vCPUs (AMD EPYC, Intel Xeon).", "r²SCAN response to a field in VASP (again, by damped steps, as the Born charges had missed their sum rule) (98 atoms): 1,138 s on 16 vCPUs (Intel Xeon)."]}